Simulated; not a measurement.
{"formula": "PtAuTeO6", "space_group": "C2/c", "property": "electric field gradients and quadrupole couplings", "method": {"name": "r²SCAN", "program": "dft", "known_error": "These runs use the DFT code's usual PAW data, as the ground state did."}, "notes": ["The gradients are for atoms at rest. Vzz is the tensor's principal value of largest size. A coupling is the size of eQVzz/h, for the isotope's tabulated quadrupole moment Q (Stone, IAEA, INDC(NDS)-0833, 2021). A site's number counts its element's sites in the structure's order.", "Spin–orbit coupling is left out, which can move the gradients at and beside Pt, Au and Te. In our tests it moved some heavy elements' by next to nothing, and Bi's in Bi₂Se₃ by over half.", "The gradients are those of the magnetic state, whose order, uneven filling of the orbitals or slight distortion can give a site a gradient or an asymmetry that the structure's symmetry forbids. Where it makes a site's atoms differ, the largest is given. An NQR line leaves out the hyperfine field of that order, which would split it.", "The remaining notes are on the crystal's structure and ground state.", "r²SCAN can choose the wrong magnetic order, or give one to a crystal that really has none."], "caution": "The crystal's structure or ground state is in some doubt; see the notes after the results.", "values": {"sites": {"Pt": {"Vzz_1e21_V_per_m2": null}, "Au": {"Vzz_1e21_V_per_m2": -12.6, "asymmetry": 0.47, "Vzz_axis": "at 85° to its shortest bond (to O)", "isotope": "197Au", "quadrupole_coupling_size_MHz": 167, "highest_NQR_line_MHz": 86.6}, "Te": {"Vzz_1e21_V_per_m2": -15.9, "asymmetry": 0.63}, "O1": {"Vzz_1e21_V_per_m2": -15.9, "asymmetry": 0.27, "isotope": "17O", "quadrupole_coupling_size_MHz": 9.84, "highest_NQR_line_MHz": 2.91}, "O2": {"Vzz_1e21_V_per_m2": -15.5, "asymmetry": 0.11, "isotope": "17O", "quadrupole_coupling_size_MHz": 9.59, "highest_NQR_line_MHz": 2.87}, "O3": {"Vzz_1e21_V_per_m2": -14.8, "asymmetry": 0.57, "isotope": "17O", "quadrupole_coupling_size_MHz": 9.13, "highest_NQR_line_MHz": 2.59}}}, "structure": {"cell": {"a": 5.119, "b": 9.277, "c": 9.695, "beta": 94.05}, "sites": [["Pt", "4e", 0, 0.3737, 0.25], ["Au", "4a", 0, 0, 0], ["Te", "4e", 0, 0.7033, 0.25], ["O", "8f", 0.1548, 0.4595, 0.8604], ["O", "8f", 0.1891, 0.1474, 0.8648], ["O", "8f", 0.2005, 0.2214, 0.3566]], "relaxed_in": "r²SCAN", "starting_structure": "a calculated one from the Alexandria database"}, "ground_state": {"method": "r²SCAN", "program": "dft", "energy_above_hull_meV_per_atom": 57, "magnetic_order": "antiferromagnetic", "kind_of_order_is_decided_in_this_method": false}, "notes_on_the_results": {"notes": ["In 10²¹ V/m², Vzz comes out as +5.92 (asymmetry 0.37) at Pt. That isn't given as a value, since it's what is left of large parts that cancel, on which our codes have disagreed.", "By Löwdin's projections in the DFT code, Au's d orbitals hold 9.29 electrons, and dxy + dx²−y² − (dxz + dyz)/2 − dz² is −0.48, with z along the axis of Vzz. These counts move charge from anions to cations, so they compare only between sites with like neighbours, and to about 0.03 electron. A positive imbalance makes Vzz more positive, but uneven p orbitals, which aren't counted, often outweigh it.", "The gradient at Au is less sure than the known error says. Those of linear gold(I) were 11 to 38% too small, and those of square-planar gold(III) up to 1.9 mm/s off, most of all where the measured one is near zero.", "The remaining notes are on the crystal's structure and ground state.", "The crystal's relaxation began in space group P-31c with 18 atoms in the primitive cell, and didn't keep that symmetry.", "The magnetic order is undecided, since the states that were compared may fill their orbitals differently.", "Against the structure on which the magnetic orders were first compared, the lowest one's relaxation strains the crystal by up to 4.4% and shifts atoms by up to 0.39 Å.", "The ground state's band edges weren't searched for again with spin–orbit coupling, so its gap with that may be too wide.", "Without a U, the gap in r²SCAN of a compound with moments on an open d shell can be several times too narrow."]}, "run_times": {"this_property": ["r²SCAN single point with electric field gradients (36 atoms, 384 k-points, spin-polarised): 7.0 min on 16 vCPUs (Intel Xeon).", "r²SCAN single point (36 atoms, 384 k-points, spin-polarised): 2.9 min on 16 vCPUs (AMD EPYC).", "Together these used 2.6 vCPU-hours."]}}